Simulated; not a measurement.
{"material": "amorphous Al₆₉Sc₃₁ oxide", "family": "amorphous high-κ oxides", "design": {"base": "Al", "second": "Sc", "second_percent": 31, "third": null, "third_percent": 0, "fourth": null, "fourth_percent": 0, "nitrogen": 0}, "nominal_atomic_percent": {"Al": 27.6, "O": 60.0, "Sc": 12.4}, "method": "One cell of this glass, which learned potentials quenched from the melt and DFT then relaxed. One cell's values scatter about the glass's. Springs kept the hot anions from pairing. So fast a quench leaves more disorder than a real glass has, and the composition may really crystallise or unmix. VASP then calculated the cells in r²SCAN+rVV10 at one k-point, without spin. A cell counts as relaxed if no force is over 0.15 eV/Å. A learned potential proposes how the ions follow a strain or a field, and directions in which it slides are pinned. That can leave one cell's modulus a fifth too high. The moduli are Voigt's averages, an upper bound. Neighbours are counted within 1.32 times the cation's usual distance to its three nearest anions, and their means are over the cations. The mean bond length averages each kind of bond's median. The formation energy is from the elements' crystals and molecules, whose runs had their own cutoff and k-meshes, with no correction. The electrons' responses are plain r²SCAN's. The spectrum is of independent electrons on a finer mesh, with the empty bands raised by HSE06's shift. Tauc's line is fitted where α is 30,000 to 200,000 per cm, and no gap is given where it ends well below the cells' lowest transitions. The index is at 633 nm, from ε∞ in a finite field, with that spectrum's dispersion.", "check_against_measurements": {"summary": "Against measurements on dense films and bulk glasses of oxides and oxynitrides, this method's mean error, and its root-mean-square error in a change, were: density 1% low and 5% (45 cases); Young's modulus 18% low and 21% (29 cases); index 1% high and 3% (34 cases); dielectric constant κ 3% low and 37% (76 cases); Tauc gap 13% low and 23% (31 cases, and 1 with no value). Over amorphous materials of all sorts, they were 1% high and 2% for 50 bond lengths, and 1% high and 13% for 53 coordination numbers. No formation energy or thermal conductivity was compared.", "properties": {"density": {"bar": "met", "least_change_taken_as_resolved": "12%"}, "Young's modulus": {"bar": "missed, with an error in a change of 21% (23% among films), against a bar of 11% and 64% for predicting no change", "least_change_taken_as_resolved": "26%"}, "refractive index": {"bar": "missed, with an error in a change of 4.1% among films, against a bar of 3.5% and 19% for predicting no change", "least_change_taken_as_resolved": "7%"}, "dielectric constant κ": {"bar": "missed, with an error in a change of 37% (45% among films), against a bar of 15% and 90% for predicting no change", "least_change_taken_as_resolved": "57%"}, "Tauc gap": {"bar": "missed, with an error in a change of 23%, against a bar of 9% and 39% for predicting no change", "least_change_taken_as_resolved": "26%"}, "mean bond length": {"bar": "missed, with an error in a change of 2.7% among films, against a bar of 2% and 22% for predicting no change", "least_change_taken_as_resolved": "4%"}, "mean coordination number": {"bar": "missed, with an error in a change of 13% (15% among films), against a bar of 10% and 69% for predicting no change", "least_change_taken_as_resolved": "17%"}}}, "atoms_in_the_cell": {"Al": 27, "O": 60, "Sc": 13}, "density_g_per_cm3": 3.378, "youngs_modulus_gpa": 153.946, "mean_coordination": 4.95, "mean_bond_length_angstrom": 1.914, "formation_energy_ev_per_atom": -3.426, "static_dielectric_constant": 10.895, "refractive_index": 1.817, "tauc_gap_ev": 5.986, "bulk_modulus_gpa": 134.17, "shear_modulus_gpa": 58.813, "electronic_dielectric_constant": 3.233, "hse06_gap_between_levels_at_gamma_ev": 5.661, "failures": [], "structure_from_the_learned_potential": {"cubic_cell_side_angstrom": 10.378, "positions_angstrom": {"Al": [[9.884, 3.111, 0.006], [7.59, 2.573, 3.431], [6.986, 0.23, 5.653], [7.922, 7.28, 8.665], [2.494, 5.6, 9.687], [10.23, 6.05, 9.474], [0.159, 0.645, 8.204], [9.337, 9.148, 0.191], [4.546, 3.599, 7.606], [0.459, 6.682, 4.236], [9.409, 8.734, 6.221], [2.378, 8.463, 9.041], [5.829, 5.782, 5.84], [3.708, 10.192, 4.431], [2.331, 8.267, 5.647], [2.93, 2.92, 5.032], [8.877, 5.527, 6.754], [6.322, 9.434, 1.74], [0.752, 3.313, 7.52], [7.416, 0.097, 8.784], [1.787, 9.185, 1.928], [4.647, 2.006, 2.722], [3.838, 7.65, 0.92], [6.904, 2.117, 0.606], [3.801, 3.258, 10.377], [5.597, 8.201, 4.701], [9.721, 0.918, 2.037]], "O": [[8.008, 1.644, 1.981], [1.467, 9.947, 8.632], [3.313, 4.123, 3.671], [3.66, 7.052, 9.601], [5.729, 7.473, 6.348], [2.168, 10.104, 3.357], [0.75, 5.072, 3.196], [9.134, 0.035, 9.326], [5.612, 3.453, 0.462], [4.499, 6.181, 1.698], [8.878, 7.361, 7.142], [9.981, 5.761, 5.441], [9.503, 3.596, 6.702], [2.395, 7.518, 2.18], [1.236, 1.637, 6.957], [8.76, 5.43, 8.571], [5.432, 9.999, 5.135], [2.528, 4.446, 0.653], [7.193, 0.906, 7.272], [5.259, 8.68, 0.622], [5.398, 0.557, 2.021], [0.212, 2.319, 1.433], [8.062, 9.425, 1.393], [0.466, 8.4, 5.142], [3.666, 4.425, 8.881], [4.051, 9.574, 8.584], [9.653, 0.292, 3.66], [6.399, 6.388, 8.892], [3.734, 1.834, 9.266], [9.603, 7.192, 3.024], [5.519, 6.174, 4.14], [5.981, 3.136, 3.041], [1.73, 3.968, 6.063], [3.83, 2.394, 6.568], [7.978, 9.166, 5.27], [7.323, 4.934, 6.105], [9.871, 10.323, 6.696], [0.198, 2.378, 8.969], [3.809, 8.293, 4.416], [7.469, 5.427, 1.247], [9.153, 7.525, 9.947], [0.186, 9.769, 1.322], [2.111, 6.553, 5.0], [6.391, 0.745, 10.033], [8.711, 3.905, 3.488], [7.017, 8.812, 8.565], [6.218, 3.473, 8.07], [10.141, 4.831, 0.406], [3.429, 2.22, 1.473], [3.866, 1.568, 4.189], [2.797, 9.247, 0.466], [1.297, 7.044, 9.727], [1.138, 4.988, 8.373], [8.157, 2.985, 10.094], [1.283, 2.364, 4.179], [4.395, 5.005, 6.464], [6.561, 8.507, 3.216], [7.445, 1.813, 4.979], [2.567, 7.647, 7.308], [2.614, 10.04, 5.87]], "Sc": [[5.929, 5.077, 2.359], [4.327, 0.228, 0.038], [5.187, 7.9, 8.314], [0.827, 0.49, 5.003], [7.577, 2.887, 6.758], [8.603, 8.872, 3.337], [6.954, 4.65, 9.66], [9.265, 5.38, 2.137], [2.494, 5.647, 6.803], [3.431, 6.236, 3.447], [10.364, 3.886, 4.729], [1.877, 3.442, 2.284], [3.027, 0.773, 7.637]]}}, "structure_relaxed_by_dft": {"cubic_cell_side_angstrom": 10.376, "positions_angstrom": {"Al": [[9.886, 3.109, 10.375], [7.593, 2.569, 3.432], [6.993, 0.239, 5.665], [7.921, 7.284, 8.657], [2.487, 5.598, 9.686], [10.222, 6.052, 9.473], [0.16, 0.647, 8.203], [9.333, 9.143, 0.192], [4.545, 3.607, 7.604], [0.465, 6.682, 4.232], [9.412, 8.741, 6.219], [2.371, 8.458, 9.036], [5.832, 5.784, 5.837], [3.715, 10.193, 4.423], [2.335, 8.269, 5.641], [2.938, 2.929, 5.031], [8.886, 5.531, 6.753], [6.317, 9.411, 1.735], [0.758, 3.312, 7.515], [7.408, 0.102, 8.797], [1.785, 9.179, 1.925], [4.645, 1.978, 2.726], [3.837, 7.643, 0.916], [6.915, 2.133, 0.596], [3.798, 3.262, 10.375], [5.605, 8.217, 4.709], [9.714, 0.913, 2.03]], "O": [[8.003, 1.644, 1.974], [1.471, 9.947, 8.629], [3.316, 4.133, 3.672], [3.651, 7.047, 9.596], [5.736, 7.474, 6.345], [2.171, 10.094, 3.355], [0.743, 5.07, 3.2], [9.131, 0.039, 9.331], [5.611, 3.452, 0.458], [4.499, 6.178, 1.689], [8.886, 7.366, 7.139], [10.007, 5.762, 5.454], [9.505, 3.6, 6.7], [2.398, 7.517, 2.183], [1.246, 1.642, 6.951], [8.751, 5.436, 8.569], [5.435, 10.011, 5.143], [2.523, 4.441, 0.655], [7.191, 0.915, 7.285], [5.262, 8.665, 0.601], [5.351, 0.499, 2.055], [0.207, 2.319, 1.432], [8.06, 9.426, 1.393], [0.469, 8.399, 5.143], [3.662, 4.424, 8.881], [4.046, 9.576, 8.583], [9.653, 0.299, 3.658], [6.397, 6.395, 8.897], [3.724, 1.833, 9.27], [9.594, 7.189, 3.034], [5.517, 6.157, 4.134], [5.979, 3.105, 3.03], [1.735, 3.97, 6.06], [3.83, 2.405, 6.568], [7.977, 9.171, 5.271], [7.332, 4.943, 6.101], [9.873, 10.329, 6.693], [0.203, 2.372, 8.963], [3.818, 8.293, 4.421], [7.463, 5.403, 1.254], [9.143, 7.521, 9.95], [0.185, 9.761, 1.322], [2.117, 6.557, 4.993], [6.382, 0.748, 10.052], [8.712, 3.902, 3.488], [7.017, 8.816, 8.561], [6.216, 3.483, 8.071], [10.139, 4.827, 0.401], [3.436, 2.218, 1.472], [3.847, 1.572, 4.193], [2.795, 9.236, 0.462], [1.289, 7.047, 9.72], [1.131, 4.987, 8.37], [8.161, 2.987, 10.072], [1.286, 2.368, 4.181], [4.396, 5.013, 6.464], [6.559, 8.498, 3.218], [7.454, 1.818, 4.986], [2.566, 7.651, 7.303], [2.617, 10.038, 5.863]], "Sc": [[5.914, 5.054, 2.356], [4.317, 0.233, 0.044], [5.182, 7.902, 8.323], [0.833, 0.492, 4.999], [7.578, 2.896, 6.768], [8.599, 8.873, 3.339], [6.954, 4.664, 9.663], [9.265, 5.378, 2.135], [2.489, 5.648, 6.797], [3.444, 6.238, 3.448], [10.363, 3.882, 4.73], [1.877, 3.435, 2.284], [3.028, 0.772, 7.633]]}}, "run_times": ["melt and quench on the learned potential PET-MAD-S 1.6 (with VASP's single points, to correct its pressure), 6 runs (100 atoms): 2,741 to 4,890 s each on 4 vCPUs (Intel Xeon).", "r²SCAN+rVV10 relaxation in VASP, 6 runs (100 atoms): 215 to 529 s each on 16 vCPUs (AMD EPYC, Intel Xeon).", "r²SCAN response to a field in VASP, 4 runs (100 atoms): 725 to 1,740 s each on 16 vCPUs (AMD EPYC, Intel Xeon).", "r²SCAN+rVV10 force constants in VASP, 4 runs (100 atoms): 385 to 684 s each on 16 vCPUs (AMD EPYC, Intel Xeon).", "r²SCAN+rVV10 elastic constants in VASP, 6 runs (100 atoms): 694 to 1,247 s each on 16 vCPUs (AMD EPYC, Intel Xeon).", "HSE06 levels in VASP, 4 runs (100 atoms): 116 to 238 s each on 16 vCPUs (AMD EPYC, Intel Xeon).", "r²SCAN optical spectrum in VASP, 4 runs (100 atoms): 505 to 738 s each on 16 vCPUs (AMD EPYC)."]}